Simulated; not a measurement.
{"formula": "RbCaF3", "space_group": "Pm-3m", "property": "the elastic constants, and the bulk, shear and Young's moduli", "method": {"name": "small strains, starting from the crystal as relaxed in optB86b-vdW", "program": "VASP 6.6.1", "run_in": "optB86b-vdW", "as_run": ["VASP strained the relaxed crystal, in optB86b-vdW."], "in_general": "The cell is strained slightly along each independent direction, its atoms are relaxed, and the elastic constants are read from the stresses, in the ground state's own method and magnetic order. The moduli are Hill's means for a dense polycrystal at 0 K. They say how a perfect crystal gives at first, and nothing of when it yields or breaks. Our DFT code, VASP or ABINIT gives the forces and stresses, and our own scripts fit the constants to them. Outside our DFT code they also relax the atoms, and they correct VASP's stress for its cutoff."}, "notes": ["VASP strained the relaxed crystal, in optB86b-vdW."], "structure": {"cell": {"a": 4.455}, "sites": [["Rb", "1a", 0, 0, 0], ["Ca", "1b", 0.5, 0.5, 0.5], ["F", "3c", 0, 0.5, 0.5]], "relaxed_in": "optB86b-vdW", "starting_structure": "a measured one from the Crystallography Open Database"}, "values": {"bulk_modulus_in_GPa": 53, "shear_modulus_in_GPa": 29, "Young's_modulus_in_GPa": 74}, "notes_on_the_results": {"notes": ["Elastic constants in GPa (atoms relaxed under strains of about 1%): C₁₁ = 116, C₁₂ = 21.5, C₄₄ = 20.9.", "A polycrystal, by Hill's mean: bulk modulus 52.9 GPa, shear modulus 29.1 GPa, Young's modulus 73.8 GPa, Poisson's ratio 0.27."]}, "run_times": {"this_calculation": ["The learned potential PET-OMat, finite-difference Hessian to precondition DFT's relaxation, 2 runs (5 atoms): 1 s each on 4 vCPUs (AMD EPYC).", "VASP, optB86b-vdW relaxation in a fixed cell for the elastic constants, 2 runs (5 atoms, 256 k-points, 1 step): 31 to 39 s each on 16 vCPUs (AMD EPYC).", "Together these used 19 vCPU-minutes."]}}